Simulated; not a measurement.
{"formula": "Ni8P2S", "space_group": "C2/m", "property": "relaxed structure and formation energy", "method": {"name": "r²SCAN", "program": "dft", "known_error": "On compounds other than oxides and halides in our tests, it missed measured formation enthalpies by 0.06 eV per atom and volumes by 1.6% on average. Its competing phases and elements may have used any of our builds. Put on one zero, their energies agreed within 0.13 meV per atom in nine of ten, but about one magnetic run in fifty ended in another state."}, "notes": ["A learned potential took the relaxation's first steps, and DFT finished it. No distortion of lower symmetry was looked for, except any that an order of spins or orbitals brings, so the crystal may be unstable against one.", "The hull is built from a list of measured and predicted phases of these elements, in the same method. Most of those were relaxed by a learned potential and then loosely by DFT, which in a few left the potential's cell as it was.", "In our tests the cohesive energies of 22 transition metals missed by 0.4 eV per atom on average, and a compound carries its elements' errors in proportion.", "The states at the Fermi level are averaged over about 0.1 eV.", "A label such as Ni1 counts that element's sites, in the structure's order.", "Our list of phases has no other structure of this formula, so none was compared."], "values": {"formation_energy_eV_per_atom": -0.33, "energy_above_hull_meV_per_atom": 86, "cohesive_energy_eV_per_atom": 4.6, "band_gap_eV": 0.0, "states_at_fermi_level_per_eV_per_atom": 0.55, "unenhanced_sommerfeld_coefficient_mJ_per_K2_per_mol_of_atoms": 1.3, "density_g_per_cm3": 7.79, "volume_Å3_per_atom": 10.92, "magnetic_order": "none", "dimensions_of_bonding": 3, "is_polar": false, "nearest_neighbours_Å": {"Ni–P": 2.14, "Ni–S": 2.25}, "neighbours": {"Ni1": "1 S at 2.28 Å, 2 P at 2.32 Å and 9 Ni at 2.49 to 2.72 Å", "Ni2": "3 P (1 at 2.27 and 2 at 2.31 Å), 1 S at 2.35 Å and 6 Ni at 2.48 to 2.62 Å [NiP₃S tetrahedron, angles 100 to 130°]", "Ni3": "3 P (1 at 2.14 and 2 at 2.30 Å) and 8 Ni at 2.48 to 2.65 Å", "Ni4": "1 P at 2.16 Å, 2 S at 2.25 Å and 8 Ni at 2.49 to 2.78 Å", "P": "9 Ni at 2.14 to 2.32 Å", "S": "8 Ni (4 at 2.25, 2 at 2.28 and 2 at 2.35 Å) [SNi₈ cube]"}, "lowest_mixture_of_other_formulas": [{"formula": "Ni3P", "space_group": "I-4", "share_of_atoms": 0.727, "formation_energy_eV_per_atom": -0.438, "structure_is_from": "the Materials Project"}, {"formula": "Ni3S2", "space_group": "R32", "share_of_atoms": 0.227, "formation_energy_eV_per_atom": -0.432, "structure_is_from": "the Materials Project"}, {"formula": "Ni", "share_of_atoms": 0.045}], "energy_above_that_mixture_meV_per_atom": 86}, "structure": {"cell": {"a": 13.696, "b": 3.539, "c": 5.185, "beta": 107.11}, "sites": [["Ni", "4i", 0.0913, 0, 0.4455], ["Ni", "4i", 0.1679, 0, 0.971], ["Ni", "4i", 0.2856, 0, 0.6793], ["Ni", "4i", 0.4666, 0, 0.2285], ["P", "4i", 0.3191, 0, 0.3021], ["S", "2a", 0, 0, 0]], "relaxed_in": "r²SCAN", "before_relaxation": {"source": "a calculated one from the Alexandria database", "space_group": "C2/m", "cell": {"a": 13.503, "b": 3.59, "c": 5.377, "beta": 108.98}, "sites": [["Ni", "4i", 0.0908, 0, 0.4517], ["Ni", "4i", 0.1707, 0, 0.9625], ["Ni", "4i", 0.2924, 0, 0.683], ["Ni", "4i", 0.4669, 0, 0.2194], ["P", "4i", 0.3191, 0, 0.3075], ["S", "2a", 0, 0, 0]]}}, "notes_on_the_results": {"notes": ["Through its 1 to 3 P and 0 to 2 S, each Ni shares edges with 2 to 6 Ni, and corners with 16 to 19 Ni (Ni–S/P–Ni 66 to 180°).", "The formation energy is relative to ferromagnetic fcc Ni, black P (measured enthalpies usually start from red P or else from white P, which lies higher) and orthorhombic S₈.", "No lower state came from starting with parallel or opposed spins."]}, "run_times": {"relaxation_and_ground_state": ["The learned potential PET-OMat, first guess at the structure, which DFT may not use (11 atoms): 8 s on 4 vCPUs (Intel Xeon).", "r²SCAN single point, 3 runs (11 atoms): from 10 s (288 k-points, light settings) to 22 s (100 k-points, spin-polarised) on 4 vCPUs (Intel Xeon), summing to 45 s.", "r²SCAN single point, 9 runs: from 7 s (11 atoms, 280 k-points, spin-polarised, light settings) to 22 s (22 atoms, 144 k-points, spin-polarised, light settings) on 16 vCPUs, summing to 1.8 min.", "r²SCAN relaxation (11 atoms, 405 k-points, 11 steps): 17 s on 16 vCPUs (AMD EPYC).", "r²SCAN single point with band energies (11 atoms, 405 k-points, bands at 488 k-points): 10 s on 16 vCPUs (AMD EPYC).", "Together these used 39 vCPU-minutes."]}}